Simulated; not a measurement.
{"formula": "ZnGaSn2", "space_group": "R3m", "property": "orbital make-up of the electronic states", "method": {"name": "r²SCAN, with Löwdin's projections of the states", "program": "our DFT code", "known_error": "In our tests on 61 crystals, our DFT code and VASP agreed within 0.05 eV on a centre and 1 point on a share nine times in ten, but another choice of orbitals often changes a share by 10 to 60% of itself, and typically moves a centre by 0.1 eV, or by 0.3 for an early metal's d and 0.7 for a metal's p."}, "notes": ["Our DFT code projects the states on free atoms' orbitals, made orthogonal by Löwdin's method, and our own script averages over energy, so counts and shares are approximate.", "A shell's centre is the mean energy of the middle 80% of its filled states, over all its element's atoms, and its marks are the means around their 10% and 90% points. Its count includes its share of the bonds, so a formally empty shell has one too.", "In our tests against measurement (in arXiv:1505.05245 and arXiv:2007.11150), r²SCAN put the d states of Zn and Cd 1.6 to 3.2 eV too high.", "Energies are from the Fermi level, and states are counted down to −17 eV. A shell may have gaps between its marks, so its centre is a mean and needn't be a level. Weight in a distant band can pull a mark far out, and the centre too.", "Densities of states are of both spins, and are converged to about 5%, except beside narrow peaks and in dips. Those at the Fermi level are averaged over about 0.1 eV, so beside a steep edge they take in its tail.", "The rest of the states lies in shells that aren't named, such as most elements' outer s, or in no orbital, as between the atoms. Most metals' empty p shells aren't projected on, so their neighbours' counts and shares take in part of that weight.", "These states are calculated without spin–orbit coupling, which would split Sn 5p.", "The remaining notes are on the crystal's structure and ground state.", "r²SCAN puts grey tin, the reference for Sn, about 0.1 eV per atom too far below white tin, the metal (against the real difference in Mehl et al., arXiv:2010.07168). So a metal's formation energy can be about 0.1 eV too high for each Sn atom, as our fit to measured intermetallics also finds, with a wide scatter. That changes its energy above the hull only where elemental Sn is a competing phase."], "structure": {"cell": {"a": 4.297, "c": 17.61}, "sites": [["Zn", "3a", 0, 0, 0], ["Ga", "3a", 0, 0, 0.1593], ["Sn", "3a", 0, 0, 0.4105], ["Sn", "3a", 0, 0, 0.5852]], "relaxed_in": "r²SCAN", "starting_structure": "a calculated one from the Alexandria database"}, "values": {"filled_shells": {"Zn 3d": {"electrons_per_atom": 10.0, "centre_eV": -7.72, "lower_mark_eV": -8.0, "upper_mark_eV": -7.4}, "Ga 4s": {"electrons_per_atom": 1.3, "centre_eV": -5.95, "lower_mark_eV": -10.0, "upper_mark_eV": -1.8}, "Ga 4p": {"electrons_per_atom": 2.0, "centre_eV": -3.99, "lower_mark_eV": -9.2, "upper_mark_eV": -0.7}, "Sn 5s": {"electrons_per_atom": 1.6, "centre_eV": -6.96, "lower_mark_eV": -10.1, "upper_mark_eV": -2.2}, "Sn 5p": {"electrons_per_atom": 2.7, "centre_eV": -3.25, "lower_mark_eV": -7.8, "upper_mark_eV": -0.7}}, "states_at_the_fermi_level_per_eV_per_atom": 0.3, "mean_states_per_eV_per_atom_in_ranges_from_the_fermi_level": {"−1.5 to 0 eV": 0.4, "−0.3 to 0 eV": 0.31, "0 to 0.3 eV": 0.34, "0 to 1.5 eV": 0.4}, "shares_at_the_fermi_level_percent": {"Sn 5p": 54, "Ga 4p": 17, "Sn 5s": 8, "Ga 4s": 7, "Zn 3d": 1, "the rest": 14}, "states_at_the_fermi_level_per_eV_per_atom_of_its_element": {"Zn 3d": 0.009, "Ga 4s": 0.081, "Ga 4p": 0.2, "Sn 5s": 0.047, "Sn 5p": 0.32}}, "ground_state": {"method": "r²SCAN", "program": "our DFT code", "energy_above_hull_meV_per_atom": 150, "magnetic_order": "none"}, "notes_on_the_results": {"notes": ["Within 1.5 eV of the Fermi level the density of states, per eV and atom and averaged over about 0.1 eV, is highest (0.47) at −1.35 eV. Within 1.5 eV of the Fermi level it is lowest (0.29) at −0.05 eV."]}, "run_times": {"this_property": ["Our DFT code, r²SCAN single point with density of states (4 atoms, 10×10×10 k-mesh, 18×18×18 k-mesh for the density of states): 44 s on 16 vCPUs (Intel Xeon)."]}}